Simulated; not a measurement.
{"formula": "CsTl2GaF6", "space_group": "R-3m", "property": "band gap", "method": {"name": "HSE06, without phonons or spin–orbit coupling, but for the values that name the coupling", "program": "dft", "known_error": "In our tests on ten halides of Tl or Pb, HSE06 without spin–orbit coupling missed the measured gap by 0.3 eV on average, either way."}, "notes": ["HSE06's band edges were sought on its k-mesh, at points where the ground state's bands lie at or near their edges, and where its own levels pointed to a narrower gap. So a place that symmetry doesn't fix is usually taken from those bands, and is only rough.", "The change that spin–orbit coupling makes to the gap is from HSE06 made self-consistent with it.", "In our tests on five halides of Tl or Pb, HSE06's gap with the coupling was 0.4 to 1.0 eV narrower than the measured one.", "Coordinates of k are in the reciprocal axes of the conventional cell."], "values": {"band_gap_eV": 5.76, "gap_type": "indirect", "valence_top_at": "near k = (0.2, 0.4, 1)", "conduction_bottom_at": "zone-boundary point k = (0, 0.5, 1)", "least_direct_gap_eV": 5.79, "least_direct_gap_at": "zone-boundary point k = (0, 0.5, 1)", "band_gap_with_spin_orbit_eV": 5.58, "gap_type_with_spin_orbit": "indirect, but nearly direct", "least_direct_gap_with_spin_orbit_eV": 5.61}, "structure": {"cell": {"a": 5.987, "c": 20.186}, "sites": [["Cs", "3a", 0, 0, 0], ["Tl", "6c", 0, 0, 0.2106], ["Ga", "3b", 0, 0, 0.5], ["F", "18h", 0.1524, 0.8476, 0.5526]], "relaxed_in": "r²SCAN", "starting_structure": "a calculated one from the Alexandria database"}, "ground_state": {"method": "r²SCAN", "program": "dft", "energy_above_hull_meV_per_atom": 13, "band_gap_eV": 5.07, "band_gap_with_spin_orbit_eV": 4.86, "magnetic_order": "none"}, "notes_on_the_results": {"notes": ["At their nearest, the two edges' k-points lie 0.21 Å⁻¹ apart."]}, "run_times": {"this_property": ["HSE06 single point with band energies, 2 runs (10 atoms, 25 k-points): 16 s (bands at 4 k-points) and 17 s (bands at 2 k-points) on 16 vCPUs (Intel Xeon).", "HSE06+SOC single point with band energies (10 atoms, 25 k-points, bands at 2 k-points): 88 s on 16 vCPUs (Intel Xeon).", "Together these used 32 vCPU-minutes."]}}